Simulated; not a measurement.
{"material": "amorphous Sb₂₁In₇Se₇₂", "family": "infrared chalcogenide glasses", "design": {"base": "Se", "second": "Sb", "second_percent": 21, "third": "In", "third_percent": 7, "fourth": null, "fourth_percent": 0}, "nominal_atomic_percent": {"In": 7.0, "Sb": 21.0, "Se": 72.0}, "method": "A learned potential (a NEP) made 4 melts of about 100 atoms at 1400 K. The DFT code then cooled them on r²SCAN+rVV10's own forces, from 1200 to 300 K at 14 K/ps under 0.3 GPa, at Γ, with large-core PAW datasets, a cutoff of 300 eV, a smearing of 0.15 eV, steps of 10 fs and a loose convergence of the electrons. It then relaxed the atoms and the volume at 0 K, with its usual datasets. The load was chosen to bring six trial glasses near their measured densities when a learned potential cooled them. So fast a quench leaves more disorder than a real glass has, and the composition may really crystallise or unmix. The DFT code calculated the cells in r²SCAN+rVV10 at Γ, without spin. A cell counts as relaxed if no force is over 0.15 eV/Å. A learned potential proposes how the ions follow a strain or a field, and directions in which it slides are pinned. That can leave one cell's modulus a fifth too high. The moduli are Voigt's averages, an upper bound. Neighbours are counted within 0.4 Å of the sum of their covalent radii but not across four-membered rings, and their means are over the atoms. The mean bond length averages each kind of bond's median. The formation energy is from the elements' crystals, in the same build and at the same cutoff but on their own k-meshes, with no correction. The electrons' responses are plain r²SCAN's. ε∞ and the Born charges are by perturbation theory, on a shifted 2×2×2 mesh. The spectrum is the DFT code's, of independent electrons on a 2×2×2 mesh, with the empty bands raised by HSE06's shift. Tauc's line is fitted where α is 100,000 to 400,000 per cm. The index is at 1550 nm, from that spectrum alone. The index leaves out the defects' absorption, below the Tauc gap or under 0.25 eV in r²SCAN. From that cut up to the foot of the range of Tauc's fit, or to 0.2 eV above the cut if that is higher, ε₂ is capped by a curve of Tauc's form, (1 − cut/E)², which is scaled to meet the spectrum there, so that ε₂ falls to zero with no step. That shape is a choice. The index's standard error holds the cut and the cap still. A nearly gapless cell's index can be a fifth from the others'.", "check_against_measurements": "None of these values has been checked against measurements.", "density_g_per_cm3": {"mean": 4.887, "standard_error": 0.044, "cells": 4}, "youngs_modulus_gpa": null, "refractive_index": {"mean": 2.892, "standard_error": 0.038, "cells": 4}, "static_dielectric_constant": {"mean": 16.97, "standard_error": 1.721, "cells": 4}, "tauc_gap_ev": {"mean": 1.549, "standard_error": 0.047, "cells": 4}, "mean_coordination": {"mean": 2.53, "standard_error": 0.033, "cells": 4}, "mean_bond_length_angstrom": {"mean": 2.569, "standard_error": 0.005, "cells": 4}, "formation_energy_ev_per_atom": {"mean": -0.164, "standard_error": 0.003, "cells": 4}, "reuss_lower_bound_on_youngs_modulus_gpa": null, "neighbours": {"In": {"Se": {"number": 4.321, "median_distance_angstrom": 2.639}}, "Sb": {"Se": {"number": 3.167, "median_distance_angstrom": 2.628}}, "Se": {"In": {"number": 0.42, "median_distance_angstrom": 2.639}, "Sb": {"number": 0.924, "median_distance_angstrom": 2.628}, "Se": {"number": 0.826, "median_distance_angstrom": 2.366}}}, "spectrum": {"note": "Near and below the gap it includes the defect states that so fast a quench leaves. There one cell's transition can dominate, and so coarse a mesh can exaggerate it. Points that those lowest transitions dominate are left out.", "photon_energy_ev": [1.0, 1.5, 2.0, 2.5, 3.0, 3.5, 4.0, 4.5], "epsilon_2": [0.677, 0.311, 1.862, 5.55, 8.88, 10.593, 10.905, 10.329]}, "each_cells_hse06_gap_between_levels_at_gamma_ev": [0.591, 1.682, 1.389, 1.59], "hse06_shift_of_the_spectrum_ev": 0.471, "each_cells_refractive_index": [2.988, 2.851, 2.814, 2.911], "notes_on_the_results": {"why_null": "Values of youngs_modulus_gpa and reuss_lower_bound_on_youngs_modulus_gpa that aren't known to be sound are left out.", "remarks": ["HSE06's highest filled and lowest empty levels at Γ may be a defect's.", "HSE06's shift is how much further apart it puts the six levels on each side of the gap, on average, than r²SCAN does.", "Tauc's line is fitted to the cells' mean r²SCAN spectrum of independent electrons, raised by HSE06's shift, where α is 100,000 to 400,000 cm⁻¹.", "The cells that have a spectrum have a mean density of 4.887 g/cm³.", "The index depends on the place and the shape of its cut. With a linear ramp from 0.2 eV below the cut to 0.2 eV above it, in place of the cap, it would be 2.897."]}, "run_times": ["melt and quench on a learned NEP in LAMMPS, and an anneal on PET-MAD-S 1.6, of which only 4 hot melts are used here, 6 runs (100 atoms): 1,085 to 1,540 s each on 4 vCPUs (AMD EPYC).", "r²SCAN+rVV10 dynamics in the DFT code, for one of a quench's four stages, 16 runs (100 atoms): 188 to 283 s each on one H100.", "r²SCAN+rVV10 relaxation, 4 runs (100 atoms): 471 to 572 s each on 8 vCPUs (Intel Xeon).", "r²SCAN optical spectrum and HSE06 levels in the DFT code, 4 runs (100 atoms): 132 to 189 s each on 16 vCPUs (AMD EPYC).", "r²SCAN+rVV10 elastic constants in the DFT code, with the ions' moves proposed by the learned potential PET-MAD-S 1.6, 4 runs (100 atoms): 160 to 429 s each on 16 vCPUs (AMD EPYC).", "r²SCAN response to a field in the DFT code, 4 runs (100 atoms): 21 to 32 s each on one H100.", "r²SCAN+rVV10 force constants in the DFT code, along moves proposed by the learned potential PET-MAD-S 1.6, 4 runs (100 atoms): 120 to 309 s each on 16 vCPUs (AMD EPYC, Intel Xeon)."]}